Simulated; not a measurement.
{"formula": "SrY3Ir", "space_group": "P2_1/m", "property": "relaxed structure and formation energy", "method": {"name": "r²SCAN", "program": "dft", "known_error": "On alloys and other crystals with few anions or none in our tests, it missed measured formation enthalpies by 0.05 eV per atom and volumes by 1.5% on average. Its competing phases and elements may have used any of our builds. Put on one zero, their energies agreed within 0.13 meV per atom in nine of ten, but about one magnetic run in fifty ended in another state."}, "notes": ["A learned potential took the relaxation's first steps, and DFT finished it. No distortion of lower symmetry was looked for, except any that an order of spins or orbitals brings, so the crystal may be unstable against one.", "The values with spin–orbit coupling rest on a further run, with no atom moved and the spins started along c. All the others leave it out.", "The hull is built from a list of measured and predicted phases of these elements, in the same method. Most of those were relaxed by a learned potential and then loosely by DFT, which in a few left the potential's cell as it was.", "In our tests the cohesive energies of 22 transition metals missed by 0.4 eV per atom on average, and a compound carries its elements' errors in proportion.", "The states at the Fermi level are averaged over about 0.1 eV.", "A label such as Y1 counts that element's sites, in the structure's order.", "The formation energy is relative to fcc Sr (ferromagnetic in r²SCAN, unlike the real metal; the moments lower that metal by about 8 meV per Sr atom), hcp Y (ferromagnetic in r²SCAN, unlike the real metal; the moments lower that metal by about 40 meV per Y atom) and fcc Ir.", "Our list of phases has no other structure of this formula, so none was compared."], "caution": "Some of these results are doubtful; see the notes after them.", "values": {"formation_energy_eV_per_atom": -0.394, "energy_above_hull_meV_per_atom": 86, "cohesive_energy_eV_per_atom": 4.65, "band_gap_eV": 0.0, "states_at_fermi_level_per_eV_per_atom": 0.86, "unenhanced_sommerfeld_coefficient_mJ_per_K2_per_mol_of_atoms": 2.03, "density_g_per_cm3": 5.64, "volume_Å3_per_atom": 32.18, "magnetic_order": "ferrimagnetic", "kind_of_order_is_decided_in_this_method": false, "net_moment_μB_per_formula_unit": 0.06, "formation_energy_with_spin_orbit_eV_per_atom": -0.386, "band_gap_with_spin_orbit_eV": 0.0, "states_at_fermi_level_with_spin_orbit_per_eV_per_atom": 0.87, "dimensions_of_bonding": 3, "is_polar": false, "nearest_neighbours_Å": {"Y–Ir": 2.85, "Sr–Y": 3.67}, "neighbours": {"Sr": "8 Y at 3.67 to 4.02 Å and 4 Sr (2 at 3.80 and 2 at 4.01 Å)", "Y1": "2 Ir at 2.85 Å (83° apart), 6 Y at 3.44 to 3.83 Å and 3 Sr (1 at 3.67 and 2 at 3.86 Å)", "Y2": "2 Ir at 2.86 Å (83° apart), 9 Y at 3.44 to 3.83 Å and 2 Sr at 4.01 Å [1 more Ir at 3.98 Å]", "Y3": "3 Ir (1 at 2.88 and 2 at 2.90 Å), 7 Y at 3.42 to 3.80 Å and 3 Sr (2 at 3.95 and 1 at 4.02 Å)", "Ir": "7 Y at 2.85 to 2.90 Å"}, "shortest_distances_of_other_pairs_Å": {"Ir–Ir": 3.8}, "lowest_mixture_of_other_formulas": [{"formula": "Y5Ir2", "space_group": "C2/c", "share_of_atoms": 0.7, "formation_energy_eV_per_atom": -0.685, "structure_is_from": "the Materials Project"}, {"formula": "Sr", "share_of_atoms": 0.2}, {"formula": "Y", "share_of_atoms": 0.1}], "energy_above_that_mixture_meV_per_atom": 86}, "structure": {"cell": {"a": 9.276, "b": 3.795, "c": 9.431, "beta": 104.27}, "sites": [["Sr", "2e", 0.1948, 0.25, 0.025], ["Y", "2e", 0.5913, 0.25, 0.2149], ["Y", "2e", 0.664, 0.25, 0.5908], ["Y", "2e", 0.977, 0.25, 0.345], ["Ir", "2e", 0.2345, 0.25, 0.5895]], "relaxed_in": "r²SCAN", "before_relaxation": {"source": "a calculated one from the Open Quantum Materials Database", "space_group": "P2_1/m", "cell": {"a": 9.249, "b": 3.807, "c": 9.26, "beta": 103.98}, "sites": [["Sr", "2e", 0.1947, 0.25, 0.0258], ["Y", "2e", 0.5889, 0.25, 0.2105], ["Y", "2e", 0.6601, 0.25, 0.5934], ["Y", "2e", 0.9783, 0.25, 0.3431], ["Ir", "2e", 0.235, 0.25, 0.5908]]}}, "notes_on_the_results": {"notes": ["The magnetic order is undecided, since a rougher run with opposed spins, which are slight within the atomic spheres, ended near or below parallel spins and wasn't followed up. DFT often gives a metal weak moments that the real one lacks, so this one's may not be real."]}, "run_times": {"relaxation_and_ground_state": ["The learned potential PET-MAD, first guess at the structure, which DFT may not use (10 atoms): 12 s on 4 vCPUs (Intel Xeon).", "r²SCAN single point, 2 runs (10 atoms): 15 s (100 k-points, light settings) and 34 s (30 k-points, spin-polarised) on 4 vCPUs.", "r²SCAN single point, 12 runs (10 atoms): from 13 s (294 k-points) to 49 s (100 k-points, spin-polarised, light settings) on 16 vCPUs (AMD EPYC), summing to 5.0 min.", "r²SCAN relaxation, 2 runs (10 atoms, 120 k-points): 13 s (5 steps) and 80 s (spin-polarised, 6 steps) on 16 vCPUs.", "r²SCAN single point with band energies (10 atoms, 294 k-points, bands at 216 k-points, spin-polarised): 61 s on 16 vCPUs (AMD EPYC).", "r²SCAN single point with density of states (10 atoms, 70 k-points, 560-point k-mesh for the density of states, spin-polarised): 29 s on 16 vCPUs (AMD EPYC).", "r²SCAN+SOC single point with density of states (10 atoms, 70 k-points, 560-point k-mesh for the density of states): 2.0 min on 16 vCPUs (AMD EPYC).", "Together these used 2.8 vCPU-hours."]}}